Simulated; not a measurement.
{"formula": "LaFeSb2", "space_group": "Pmma", "property": "relaxed structure and formation energy", "method": {"name": "r²SCAN", "program": "dft", "known_error": "On magnetic metals in our tests, it missed measured formation enthalpies by 0.08 eV per atom and volumes by 2% on average. Its competing phases and elements may have used any of our builds. Put on one zero, their energies agreed within 0.13 meV per atom in nine of ten, but about one magnetic run in fifty ended in another state."}, "notes": ["The values with spin–orbit coupling rest on a further run, with no atom moved and the spins started along c. All the others leave it out.", "The hull is built from a list of measured and predicted phases of these elements, in the same method. Most of those were relaxed by a learned potential and then loosely by DFT, which in a few left the potential's cell as it was.", "In our tests the cohesive energies of 22 transition metals missed by 0.4 eV per atom on average, and a compound carries its elements' errors in proportion.", "The states at the Fermi level are averaged over about 0.1 eV.", "A label such as La1 counts that element's sites, in the structure's order.", "The formation energy is relative to double hcp La, ferromagnetic bcc Fe and rhombohedral Sb.", "r²SCAN puts the magnetic metals Cr, Fe and Co too low in energy beside many of their compounds, so one that has been made can seem unstable, most of all where that element is among its competing phases. In our tests, the formation energies of CoSb, Co₂P, Zr₂Co, HfCo₂, FeGe, FeSi and Cr₃Si lay about 0.1 to 0.2 eV per atom above measured ones, but those of Pt's alloys with Cr or Fe (CrPt₃, FePt, FePt₃ and Fe₃Pt) lay about as far below.", "r²SCAN can give a metal moments that are too large, or that the real one lacks, and can choose the wrong order."], "caution": "Some of these results are doubtful; see the notes after them.", "values": {"formation_energy_eV_per_atom": -0.7, "energy_above_hull_meV_per_atom": 78, "cohesive_energy_eV_per_atom": 4.12, "band_gap_eV": 0.0, "states_at_fermi_level_per_eV_per_atom": 0.4, "unenhanced_sommerfeld_coefficient_mJ_per_K2_per_mol_of_atoms": 0.94, "density_g_per_cm3": 7.11, "volume_Å3_per_atom": 25.59, "magnetic_order": "antiferromagnetic", "kind_of_order_is_decided_in_this_method": true, "net_moment_μB_per_formula_unit": 0.0, "formation_energy_with_spin_orbit_eV_per_atom": -0.701, "band_gap_with_spin_orbit_eV": 0.0, "states_at_fermi_level_with_spin_orbit_per_eV_per_atom": 0.41, "dimensions_of_bonding": 3, "is_polar": false, "nearest_neighbours_Å": {"Fe–Fe": 2.59, "Fe–Sb": 2.68, "Sb–Sb": 3.04, "La–Sb": 3.25}, "neighbours": {"La1": "8 Sb (2 at 3.26, 2 at 3.36 and 4 at 3.38 Å) and 4 Fe at 3.71 Å", "La2": "8 Sb (2 at 3.25, 4 at 3.34 and 2 at 3.42 Å) and 4 Fe at 3.56 Å", "Fe": "3 Fe (1 at 2.59 and 2 at 3.04 Å), 4 Sb (2 at 2.68 and 2 at 2.74 Å) and 4 La (2 at 3.56 and 2 at 3.71 Å) [1 more Fe at 3.55 Å]", "Sb1": "4 Fe at 2.74 Å and 4 La (2 at 3.36 and 2 at 3.42 Å)", "Sb2": "4 Fe at 2.68 Å and 4 La (2 at 3.25 and 2 at 3.26 Å)", "Sb3": "4 Sb (3 at 3.04 and 1 at 3.10 Å) and 4 La (2 at 3.34 and 2 at 3.38 Å)"}, "lowest_mixture_of_other_formulas": [{"formula": "La2Sb5", "space_group": "P2_1/m", "share_of_atoms": 0.583, "formation_energy_eV_per_atom": -0.896, "structure_is_by_analogy": true}, {"formula": "Fe", "share_of_atoms": 0.25}, {"formula": "LaSb", "space_group": "Fm-3m", "share_of_atoms": 0.167, "formation_energy_eV_per_atom": -1.534, "structure_is_from": "the Materials Project"}], "energy_above_that_mixture_meV_per_atom": 78}, "structure": {"cell": {"a": 6.076, "b": 6.141, "c": 10.972}, "sites": [["La", "2e", 0.25, 0, 0.2624], ["La", "2f", 0.25, 0.5, 0.7317], ["Fe", "4g", 0, 0.2887, 0], ["Sb", "2e", 0.25, 0, 0.8689], ["Sb", "2f", 0.25, 0.5, 0.1627], ["Sb", "4h", 0, 0.2472, 0.5]], "relaxed_in": "r²SCAN", "before_relaxation": {"source": "a calculated one from the Open Quantum Materials Database", "space_group": "P4/nmm", "origin_choice": 2, "cell": {"a": 4.315, "c": 10.703}, "sites": [["La", "2c", 0.25, 0.25, 0.2573], ["Fe", "2a", 0.75, 0.25, 0], ["Sb", "2b", 0.75, 0.25, 0.5], ["Sb", "2c", 0.25, 0.25, 0.8513]]}}, "notes_on_the_results": {"notes": ["DFT reaches this structure both by itself and after a learned potential has taken the relaxation's first steps. No distortion of lower symmetry was looked for, except any that an order of spins or orbitals brings, so the crystal may be unstable against one.", "The crystal's relaxation began in space group P4/nmm with 8 atoms in the primitive cell, and didn't keep that symmetry.", "Another structure of this formula, one from the Materials Project in space group P4/nmm, lies 12 meV per atom above the crystal.", "Against the structure on which the magnetic orders were first compared, the lowest one's relaxation strains the crystal by up to 1.5% and shifts atoms by up to 0.23 Å."]}, "run_times": {"relaxation_and_ground_state": ["The learned potential PET-OMat, first guess at the structure, which DFT may not use (8 atoms): 11 s on 4 vCPUs (AMD EPYC).", "r²SCAN single point, 10 runs: from 6 s (8 atoms, 192 k-points, light settings) to 45 s (8 atoms, 512 k-points, spin-polarised) on 4 vCPUs (Intel Xeon), summing to 3.3 min.", "r²SCAN single point, 13 runs (spin-polarised): from 11 s (16 atoms, 96 k-points, light settings) to 3.7 min (32 atoms, 128 k-points) on 16 vCPUs, summing to 11 min.", "r²SCAN relaxation, 12 runs (spin-polarised): from 20 s (8 atoms, 196 k-points, 2 steps) to 3.1 min (32 atoms, 128 k-points, 6 steps) on 16 vCPUs (Intel Xeon), summing to 18 min.", "r²SCAN relaxation, 3 runs (8 atoms): from 11 s (196 k-points, 2 steps) to 52 s (100 k-points, spin-polarised, 5 steps) on 4 vCPUs (Intel Xeon), summing to 84 s.", "r²SCAN single point, 2 runs (spin-polarised, light settings): 42 s (16 atoms, 98 k-points) and 72 s (8 atoms, 192 k-points) on 4 vCPUs (Intel Xeon).", "r²SCAN single point with band energies (32 atoms, 128 k-points, bands at 90 k-points, spin-polarised): 6.0 min on 16 vCPUs (Intel Xeon).", "r²SCAN single point with density of states (32 atoms, 45 k-points, 360-point k-mesh for the density of states, spin-polarised): 3.3 min on 16 vCPUs (Intel Xeon).", "r²SCAN+SOC single point with density of states (32 atoms, 45 k-points, 360-point k-mesh for the density of states): 17 min on 16 vCPUs (Intel Xeon).", "Together these used 15 vCPU-hours."]}}